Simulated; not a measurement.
{"formula": "C24H14N2", "space_group": "P2_1", "property": "electric field gradients and quadrupole couplings", "method": {"name": "r²SCAN+rVV10", "program": "dft", "known_error": "In our tests on 74 crystals, 83 quadrupole couplings of various elements lay typically 10% from the measured ones, and within 25% four times in five, though small ones can be far off."}, "notes": ["The gradients are for atoms at rest. Vzz is the tensor's principal value of largest size. A coupling is the size of eQVzz/h, for the isotope's tabulated quadrupole moment Q (Stone, IAEA, INDC(NDS)-0833, 2021). A site's number counts its element's sites in the structure's order.", "Our tests had no ²H, and no ¹⁴N in a molecule. Where water or a CH₃, NH₃ or NH₄ group turns, a measured coupling is an average, and can be far smaller.", "The remaining notes are on the crystal's structure and ground state.", "In a crystal of molecules, the gap in r²SCAN+rVV10 was typically 35 to 45% narrower than by G₀W₀ in our tests."], "caution": "Some of these results are doubtful; see the notes after them.", "values": {"sites": {"C1": {"Vzz_1e21_V_per_m2": -2.44, "asymmetry": 0.14}, "C2": {"Vzz_1e21_V_per_m2": -2.45, "asymmetry": 0.09}, "C3": {"Vzz_1e21_V_per_m2": 2.99, "asymmetry": 0.16}, "C4": {"Vzz_1e21_V_per_m2": 3.03, "asymmetry": 0.1}, "C5": {"Vzz_1e21_V_per_m2": 2.98, "asymmetry": 0.11}, "C6": {"Vzz_1e21_V_per_m2": -1.87, "asymmetry": 0.85}, "C7": {"Vzz_1e21_V_per_m2": 2.96, "asymmetry": 0.11}, "C8": {"Vzz_1e21_V_per_m2": 2.98, "asymmetry": 0.13}, "C9": {"Vzz_1e21_V_per_m2": 2.88, "asymmetry": 0.13}, "C10": {"Vzz_1e21_V_per_m2": 2.88, "asymmetry": 0.16}, "C11": {"Vzz_1e21_V_per_m2": 1.99, "asymmetry": 0.94}, "C12": {"Vzz_1e21_V_per_m2": 2.24, "asymmetry": 0.61}, "C13": {"Vzz_1e21_V_per_m2": 3.03, "asymmetry": 0.15}, "C14": {"Vzz_1e21_V_per_m2": 3.05, "asymmetry": 0.14}, "C15": {"Vzz_1e21_V_per_m2": 2.33, "asymmetry": 0.57}, "C16": {"Vzz_1e21_V_per_m2": -2.25, "asymmetry": 0.11}, "C17": {"Vzz_1e21_V_per_m2": 2.19, "asymmetry": 0.68}, "C18": {"Vzz_1e21_V_per_m2": 3.36, "asymmetry": 0.08}, "C19": {"Vzz_1e21_V_per_m2": -2.87, "asymmetry": 0.18}, "C20": {"Vzz_1e21_V_per_m2": 3.11, "asymmetry": 0.16}, "C21": {"Vzz_1e21_V_per_m2": 2.32, "asymmetry": 0.59}, "C22": {"Vzz_1e21_V_per_m2": 2.84, "asymmetry": 0.31}, "C23": {"Vzz_1e21_V_per_m2": 2.89, "asymmetry": 0.32}, "C24": {"Vzz_1e21_V_per_m2": 3.12, "asymmetry": 0.03}, "H1": {"Vzz_1e21_V_per_m2": 2.87, "asymmetry": 0.05, "isotope": "2H", "quadrupole_coupling_size_MHz": 0.199, "highest_NQR_line_MHz": 0.152}, "H2": {"Vzz_1e21_V_per_m2": 2.87, "asymmetry": 0.06, "isotope": "2H", "quadrupole_coupling_size_MHz": 0.198, "highest_NQR_line_MHz": 0.152}, "H3": {"Vzz_1e21_V_per_m2": 2.87, "asymmetry": 0.06, "isotope": "2H", "quadrupole_coupling_size_MHz": 0.199, "highest_NQR_line_MHz": 0.152}, "H4": {"Vzz_1e21_V_per_m2": 3.16, "asymmetry": 0.01, "isotope": "2H", "quadrupole_coupling_size_MHz": 0.219, "highest_NQR_line_MHz": 0.165}, "H5": {"Vzz_1e21_V_per_m2": 2.86, "asymmetry": 0.06, "isotope": "2H", "quadrupole_coupling_size_MHz": 0.198, "highest_NQR_line_MHz": 0.151}, "H6": {"Vzz_1e21_V_per_m2": 2.89, "asymmetry": 0.06, "isotope": "2H", "quadrupole_coupling_size_MHz": 0.2, "highest_NQR_line_MHz": 0.153}, "H7": {"Vzz_1e21_V_per_m2": 2.92, "asymmetry": 0.05, "isotope": "2H", "quadrupole_coupling_size_MHz": 0.202, "highest_NQR_line_MHz": 0.154}, "H8": {"Vzz_1e21_V_per_m2": 2.85, "asymmetry": 0.06, "isotope": "2H", "quadrupole_coupling_size_MHz": 0.197, "highest_NQR_line_MHz": 0.151}, "H9": {"Vzz_1e21_V_per_m2": 2.85, "asymmetry": 0.07, "isotope": "2H", "quadrupole_coupling_size_MHz": 0.197, "highest_NQR_line_MHz": 0.151}, "H10": {"Vzz_1e21_V_per_m2": 2.9, "asymmetry": 0.06, "isotope": "2H", "quadrupole_coupling_size_MHz": 0.201, "highest_NQR_line_MHz": 0.153}, "H11": {"Vzz_1e21_V_per_m2": 2.85, "asymmetry": 0.05, "isotope": "2H", "quadrupole_coupling_size_MHz": 0.197, "highest_NQR_line_MHz": 0.15}, "H12": {"Vzz_1e21_V_per_m2": 2.8, "asymmetry": 0.07, "isotope": "2H", "quadrupole_coupling_size_MHz": 0.193, "highest_NQR_line_MHz": 0.149}, "H13": {"Vzz_1e21_V_per_m2": 3.01, "asymmetry": 0.02, "isotope": "2H", "quadrupole_coupling_size_MHz": 0.208, "highest_NQR_line_MHz": 0.157}, "H14": {"Vzz_1e21_V_per_m2": 2.84, "asymmetry": 0.06, "isotope": "2H", "quadrupole_coupling_size_MHz": 0.196, "highest_NQR_line_MHz": 0.15}, "N1": {"Vzz_1e21_V_per_m2": -10.2, "asymmetry": 0.33, "Vzz_axis": "at 58° to its shortest bond (to C)", "isotope": "14N", "quadrupole_coupling_size_MHz": 5.04, "highest_NQR_line_MHz": 4.19}, "N2": {"Vzz_1e21_V_per_m2": -9.83, "asymmetry": 0.32, "Vzz_axis": "at 58° to its shortest bond (to C)", "isotope": "14N", "quadrupole_coupling_size_MHz": 4.86, "highest_NQR_line_MHz": 4.04}}}, "structure": {"cell": {"a": 9.665, "b": 5.789, "c": 14.508, "beta": 92.24}, "sites": [["C", "2a", 0.0001, 0, 0.0678], ["C", "2a", 0.0642, 0.891, 0.1262], ["C", "2a", 0.079, 0.5683, 0.5766], ["C", "2a", 0.0762, 0.5528, 0.226], ["C", "2a", 0.1006, 0.3538, 0.6177], ["C", "2a", 0.1355, 0.7536, 0.1932], ["C", "2a", 0.1441, 0.4163, 0.2927], ["C", "2a", 0.1828, 0.735, 0.5825], ["C", "2a", 0.2268, 0.3033, 0.6622], ["C", "2a", 0.2668, 0.9041, 0.9015], ["C", "2a", 0.2735, 0.4767, 0.3303], ["C", "2a", 0.2718, 0.8143, 0.2265], ["C", "2a", 0.3073, 0.6881, 0.6296], ["C", "2a", 0.3241, 0.7278, 0.8505], ["C", "2a", 0.331, 0.47, 0.6682], ["C", "2a", 0.3371, 0.3429, 0.4015], ["C", "2a", 0.3405, 0.676, 0.295], ["C", "2a", 0.3486, 0.0831, 0.9371], ["C", "2a", 0.3882, 0.2284, 0.4636], ["C", "2a", 0.4516, 0.4046, 0.1264], ["C", "2a", 0.4662, 0.7276, 0.8349], ["C", "2a", 0.4654, 0.0412, 0.2159], ["C", "2a", 0.4682, 0.4102, 0.7104], ["C", "2a", 0.4904, 0.082, 0.9234], ["H", "2a", 0.019, 0.1074, 0.4589], ["H", "2a", 0.0262, 0.0031, 0.7997], ["H", "2a", 0.0189, 0.2254, 0.6148], ["H", "2a", 0.0525, 0.5988, 0.9847], ["H", "2a", 0.0942, 0.2613, 0.3166], ["H", "2a", 0.1673, 0.9025, 0.5504], ["H", "2a", 0.1575, 0.9008, 0.9153], ["H", "2a", 0.2453, 0.1353, 0.6935], ["H", "2a", 0.2584, 0.5884, 0.825], ["H", "2a", 0.3025, 0.2194, 0.9768], ["H", "2a", 0.341, 0.3985, 0.1359], ["H", "2a", 0.3876, 0.8186, 0.6348], ["H", "2a", 0.4383, 0.1375, 0.5198], ["H", "2a", 0.4445, 0.7186, 0.0478], ["N", "2a", 0.3367, 0.994, 0.1883], ["N", "2a", 0.4701, 0.7307, 0.3259]], "relaxed_in": "r²SCAN+rVV10", "starting_structure": "a measured one from the Crystallography Open Database"}, "ground_state": {"method": "r²SCAN+rVV10", "program": "dft", "energy_above_hull_meV_per_atom": 302, "magnetic_order": "none"}, "notes_on_the_results": {"notes": ["By Löwdin's projections, N1's p orbital along the axis of Vzz holds 1.61 electrons, and the two across it 1.13 each on average; N2's p orbital along the axis of Vzz holds 1.61 electrons, and the two across it 1.13 each on average. These counts move charge from anions to cations, so they compare only between sites with like neighbours, and to about 0.03 electron. In our tests such counts followed large changes of a gradient, but not always those of about 10%.", "Where the asymmetry is near 1, Vzz's sign and axis say little.", "The remaining notes are on the crystal's structure and ground state.", "Its volume ends 5% smaller than in the measured structure from which it began. The calculation leaves out thermal and zero-point expansion."]}, "run_times": {"this_property": ["r²SCAN+rVV10 single point with electric field gradients (80 atoms, 48 k-points): 53 s on 16 vCPUs (Intel Xeon).", "r²SCAN+rVV10 single point (80 atoms, 48 k-points): 60 s on 16 vCPUs (Intel Xeon).", "Together these used 30 vCPU-minutes."]}}